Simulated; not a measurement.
{"fragment": "Cl", "formula": "Cl", "covered_by": "F*, 12 in the cell, or 12.3 a nm²", "face": "CsCl-type RuSi(110)", "about": "Part of a network of reactions for the thermal atomic layer deposition of RuSi on itself. The slab was cut from the crystal at rev-vdW-DF2's lattice (a = 2.931 Å), and is 6.3 Å thick, with its lowest 50% of atoms held and Ru and Si outermost. In rev-vdW-DF2 it had the lowest surface energy of 8 endings of 5 low-index faces that aren't polar, each in its smallest cell, at chemical potentials midway between those of the film's equilibria with its two neighbouring solids. In rev-vdW-DF2's tests of this slab with Cl, CO and an adatom, a finer k-mesh than the energies' moved an energy of adsorption by up to 0.03 eV (1.5%), a wider cell (where the site was the same) by 0.02 eV (1.1%), and more held layers by 0.04 eV (2.2%), where the percentages are of those energies' mean size. The film is taken to be this form of the crystal, though it may grow in another, or be amorphous.", "method": "Plane-wave PAW DFT in our DFT code. rev-vdW-DF2 made the structures and vibrations, from starts that learned potentials proposed, and r²SCAN+rVV10, optB88-vdW and RPBE are single points on those structures. optB88-vdW is close kin to rev-vdW-DF2, so their agreement shows little. RPBE has no dispersion, so it binds large fragments too weakly, to the slab and to each other. A star marks what is adsorbed. Energies are electronic, with no zero-point energy unless they say so. PET-MAD ran with D3 dispersion. The slab is Ru32Si32, with its lowest 32 atoms held, in a cell of 0.97 nm² by 22.5 Å, with a dipole correction. Its k-mesh is 2×2 shifted for structures and 3×3 for energies, which are extrapolated from a Gaussian smearing of 0.2 eV. Each energy had a search for lower electronic states. rev-vdW-DF2's also tested for a magnet, and the other methods have spin only where it found one. In a bond or a structure the slab's atoms are marked (s) and the layer's (l), and z is from the slab's highest atom under the layer alone. Atoms count as bonded within 1.22 times the sum of their covalent radii plus 0.1 Å, and hollows of different stacking aren't told apart. Wavenumbers are with the slab held still, so by the reduced mass the stretch of a bond to one of its atoms is too low, by up to about half where that atom is much the lighter. The layer is held still too, so the stretch of a heavy atom's bond to one of its light atoms can be several times too low. The layer's copies are spectators, and whatever the equation names is added to them. Every structure has that same count, which stay whole on the slab but are arranged anew, and its energy is taken against the layer alone, as its own search arranged it, which needn't be the lowest way. What is added can squeeze the spectators into the rest of a small cell, which can cost more than on a wide face at this coverage. Only a metal atom that is added, bare or in a complex, may bond to spectators, and not if one of its ligands is their like. Any other bond to one counts as another species, and so as another step. Whether such a layer would form, or last at a process's temperature, isn't tested here.", "the_layer_alone_in_rev-vdW-DF2": {"copies_by_their_bonds": {"F to 1 Si": 10, "F to 1 Ru and 1 Si": 2}, "it_rebuilds_the_face": "It moves atoms of the slab by up to about 1.7 Å."}, "known_errors": ["Against 9 binding energies of H, O and small molecules on Ru, Rh and Ir, derived from measurements, the mean absolute error was 0.33 eV (29% of the mean size) in rev-vdW-DF2, 0.49 (43%) in r²SCAN+rVV10, 0.33 (29%) in optB88-vdW and 0.29 (25%) in RPBE. In rev-vdW-DF2, all of them were too strong. RPBE's error is mostly that of NH₃ and two alkanes, which it binds too weakly or not at all. In rev-vdW-DF2, 7 differences between them of over 0.2 eV (0.61 on average) were 25% off, and 100% had the right sign. So rev-vdW-DF2 missed our pass mark (0.2 eV and 25%, with differences under 50% off and 85% right in sign). Trends between faces are barely tested. No measured case had a halogen, a precursor or a large ligand, or was on Mo or a compound.", "That check is of clean faces. Among spectators only two values were checked, water's binding among O on Ru and CO's barrier to burning among O on Rh (with 0.44 of a layer, against the measured 0.5), and the mean absolute error was 0.18 eV (20% of the mean size) in rev-vdW-DF2, 0.33 (37%) in r²SCAN+rVV10, 0.18 (21%) in optB88-vdW and 0.27 (30%) in RPBE. These are too few for a pass.", "A lower arrangement may exist. A fragment that is no step's reactant has seldom had such a start.", "Of 161 random states and tops on covered faces, a search twice as long from another seed found one lower by over 0.1 eV for 29 (18%), by 1.12 eV at most, and only a higher one for 25. It found one for 1 of the 2 that had none.", "In 14 random cases with no spin in the narrower cells, VASP's r²SCAN+rVV10 gave the saddles' heights over their two ends within 0.008 eV of this program's on average (1.0% of their mean size), and 0.04 eV at worst."], "search": "The learned potential PET-MAD relaxed 128 starts, and then 64 changes to the lowest. Some were set aside, as one of the slab's atoms left its site (4 starts); a spectator rose out of contact with the slab (1 start). Another learned potential relaxed the lowest again. DFT relaxed 5 of the proposed structures.", "reaction": "Cl(g) → Cl*", "its_energy_eV": {"covered": {"rev-vdW-DF2": -2.87, "r²SCAN+rVV10": -2.91, "optB88-vdW": -2.81, "RPBE": -2.19, "range": "0.72 eV, 27% of their mean size (0.10 eV without RPBE)", "signs": "agree"}, "clean": {"rev-vdW-DF2": -3.04, "r²SCAN+rVV10": -3.07, "optB88-vdW": -2.99, "RPBE": -2.52}}, "rise_from_the_clean_face_eV": {"rev-vdW-DF2": 0.17, "r²SCAN+rVV10": 0.16, "optB88-vdW": 0.17, "RPBE": 0.33, "range": "0.17 eV, 82% of their mean size (0.01 eV without RPBE)", "signs": "agree"}, "in_rev-vdW-DF2": {"bonded": "Cl to 2 Ru and 1 Si", "bonded_on_the_clean_face": "Cl to 2 Ru", "bonds_to_the_slab_Å": {"Cl1–Si(s)": [2.33], "Cl1–Ru(s)": [2.54, 2.61]}, "bader_charge_e": -0.45, "work_function_eV": {"the_layer_alone": 6.87, "with_it": 6.82}, "wavenumbers_cm-1": "127 136 245", "to_the_nearest_spectators_Å": ["Cl1–F(l) 3.04", "Cl1–F(l) 3.06", "Cl1–F(l) 3.07"], "structure_Å": "Cl1 0.00 0.00 0.55; Si(s) -1.05 0.73 -1.39; Ru(s) -0.30 -1.64 -1.46; Ru(s) 1.45 0.60 -1.45; F(l) -0.09 -2.96 1.24; F(l) 0.80 2.94 0.74; F(l) 2.08 -2.22 0.15"}, "notes_on_the_results": {"doubts": ["Cl*, with the layer, moves an atom of the slab by about 2.26 Å, so it doesn't simply lie on the face as that was cut."]}, "run_times": ["a search for a fragment's layers with the learned potential PET-MAD (84 atoms): 1,757 s on 16 vCPUs (AMD EPYC).", "anneals by molecular dynamics, and relaxations with a learned potential, and not DFT (76 atoms): 115 s on one shared H100.", "relaxations with a learned potential, and not DFT, 2 runs (76 to 77 atoms): 1 to 3 s each on one shared H100.", "rev-vdW-DF2 relaxation of a slab in our DFT code, 10 runs (76 to 77 atoms): 56 to 186 s each on 16 vCPUs (AMD EPYC, Intel Xeon).", "rev-vdW-DF2 single point on a slab in our DFT code, with a search for lower electronic states, 5 runs (76 to 77 atoms): 27 to 321 s each on 16 vCPUs (AMD EPYC, Intel Xeon).", "a search for a fragment's poses with the learned potential PET-MAD (65 atoms): 47 s on 16 vCPUs (AMD EPYC).", "a search for a fragment's poses among spectators with the learned potential PET-MAD (77 atoms): 552 s on 16 vCPUs (AMD EPYC).", "r²SCAN+rVV10 single point on a slab in our DFT code, with a search for lower electronic states, 3 runs (76 to 77 atoms): 85 to 213 s each on 16 vCPUs (AMD EPYC, Intel Xeon).", "optB88-vdW single point on a slab in our DFT code, with a search for lower electronic states, 3 runs (76 to 77 atoms): 39 to 92 s each on 16 vCPUs (AMD EPYC, Intel Xeon).", "RPBE single point on a slab in our DFT code, with a search for lower electronic states, 3 runs (76 to 77 atoms): 20 to 50 s each on 16 vCPUs (AMD EPYC, Intel Xeon).", "rev-vdW-DF2 force constants of an adsorbate by finite differences in our DFT code (77 atoms): 59 s on 16 vCPUs (Intel Xeon)."]}